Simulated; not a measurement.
{"formula": "Sr3ZnSb2O9", "space_group": "P-3m1", "property": "band gap", "method": {"name": "HSE06, without phonons or spin–orbit coupling, but for the values that name the coupling", "program": "dft", "known_error": "In our tests on 31 oxides and halides of Zn, Cd, Ga, In, Ge, Sn or Sb, HSE06's gap was nearly always narrower than the measured one, by 0.55 eV on average."}, "notes": ["The change that spin–orbit coupling makes to the gap is from HSE06 made self-consistent with it."], "structure": {"cell": {"a": 5.648, "c": 6.961}, "sites": [["Sr", "1a", 0, 0, 0], ["Sr", "2d", "1/3", "2/3", 0.3504], ["Zn", "1b", 0, 0, 0.5], ["Sb", "2d", "1/3", "2/3", 0.8281], ["O", "3e", 0.5, 0, 0], ["O", "6i", 0.1691, 0.8309, 0.6753]], "relaxed_in": "r²SCAN", "starting_structure": "a calculated one, made by putting other elements into a structure from the Materials Project or the Crystallography Open Database and relaxing it with the learned potential PET-OMat"}, "values": {"band_gap_eV": 2.51, "gap_type": "indirect", "valence_top_at": "A", "conduction_bottom_at": "Γ", "least_direct_gap_eV": 2.67, "least_direct_gap_at": "Γ", "band_gap_with_spin_orbit_eV": 2.5, "least_direct_gap_with_spin_orbit_eV": 2.66}, "ground_state": {"method": "r²SCAN", "program": "dft", "energy_above_hull_meV_per_atom": 21, "band_gap_eV": 1.53, "band_gap_with_spin_orbit_eV": 1.52, "magnetic_order": "none"}, "run_times": {"this_property": ["HSE06 single point with band energies (15 atoms, 4×4×4 k-mesh, bands at 1 k-point): 23 s on 16 vCPUs (AMD EPYC).", "HSE06 single point (15 atoms, 18 k-points): 9 s on 16 vCPUs (AMD EPYC).", "HSE06+SOC single point (15 atoms, 18 k-points): 46 s on 16 vCPUs (AMD EPYC).", "Together these used 21 vCPU-minutes."]}}